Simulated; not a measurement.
{"series": "β-Hydride elimination from NiPr2 in MMe2(NiPr2), in the gas", "what_changes": "the central atom, M", "about": "These values are gathered from the members' own records, and the series may have further members that aren't given here. A pair of members is compared in the methods that have both. The methods disagree on it if two put it in opposite orders, each by more than any stated margin, and it's otherwise too close to tell if one is within that margin. Signs are counted likewise. A percentage is null where the mean size is within the margin. Agreement between methods doesn't show that they're right.", "quantities": [{"quantity": "the reaction's enthalpy at 298 K, in kJ/mol", "methods_and_checks": ["Single points, in Gaussian bases, on PBE0-D3(BJ) structures, with shared vibrational and spin–orbit terms. CCSD(T) is in a triple-zeta basis, with MP2's correction to quadruple zeta. A member may never have been made. The check that follows covers only the members that are marked as within it. On 16 measured enthalpies of reductive elimination (of H2, CH4, SiH4 or a halogen, mostly from groups 13 and 14), ωB97M-V is off by a mean of 11 kJ/mol (3.7%), and passes the marks that were set beforehand."], "members": [{"member": "BMe2(NiPr2)", "ωB97M-V": 189.1, "PBE0-D3(BJ)": 193.1, "r²SCAN-D4": 182.2, "ωB97M(2)": 190.3, "CCSD(T)": 190.3}, {"member": "AlMe2(NiPr2)", "ωB97M-V": 157.3, "PBE0-D3(BJ)": 160.0, "r²SCAN-D4": 154.7, "ωB97M(2)": 156.0, "CCSD(T)": 157.5}, {"member": "GaMe2(NiPr2)", "ωB97M-V": 112.2, "PBE0-D3(BJ)": 116.6, "r²SCAN-D4": 110.4, "ωB97M(2)": 117.1, "CCSD(T)": 120.2}, {"member": "InMe2(NiPr2)", "ωB97M-V": 84.4, "PBE0-D3(BJ)": 88.8, "r²SCAN-D4": 83.7, "ωB97M(2)": 90.6, "CCSD(T)": 92.8}], "agreement": {"margin": 4.0, "all methods": {"on_each_member's_sign": {"agree": 4, "disagree": 0}, "on_each_pair's_order": {"agree": 6, "disagree": 0}}, "PBE0-D3(BJ) against ωB97M-V": {"on_each_member's_sign": {"agree": 4, "disagree": 0}, "on_each_pair's_order": {"agree": 6, "disagree": 0}, "mean_difference": 3.87, "mean_absolute_difference_as_percent_of_the_mean_size": 2.9, "mean_absolute_difference_in_changes_between_members_as_percent_of_their_mean_size": 1.5}, "r²SCAN-D4 against ωB97M-V": {"on_each_member's_sign": {"agree": 4, "disagree": 0}, "on_each_pair's_order": {"agree": 6, "disagree": 0}, "mean_difference": -3.0, "mean_absolute_difference_as_percent_of_the_mean_size": 2.2, "mean_absolute_difference_in_changes_between_members_as_percent_of_their_mean_size": 5.4}, "ωB97M(2) against ωB97M-V": {"on_each_member's_sign": {"agree": 4, "disagree": 0}, "on_each_pair's_order": {"agree": 6, "disagree": 0}, "mean_difference": 2.75, "mean_absolute_difference_as_percent_of_the_mean_size": 2.5, "mean_absolute_difference_in_changes_between_members_as_percent_of_their_mean_size": 7.3}, "CCSD(T) against ωB97M-V": {"on_each_member's_sign": {"agree": 4, "disagree": 0}, "on_each_pair's_order": {"agree": 6, "disagree": 0}, "mean_difference": 4.45, "mean_absolute_difference_as_percent_of_the_mean_size": 3.3, "mean_absolute_difference_in_changes_between_members_as_percent_of_their_mean_size": 8.7}}}, {"quantity": "the saddle point's enthalpy over the separate reactants at 298 K, in kJ/mol", "methods_and_checks": ["Single points, in Gaussian bases, on PBE0-D3(BJ) structures, with shared vibrational and spin–orbit terms. CCSD(T) is in a triple-zeta basis, with MP2's correction to quadruple zeta. A member may never have been made. The check that follows covers only the members that are marked as within it. A check on 9 measured activation energies (of β-hydride elimination from alkyls of B, Al and Ga, and of the decay of SiH4, Si2H6 and GeH4) missed its marks, as only 5 gave a saddle in PBE0. With ωB97M-V added for such saddles, 9 of the same cases give one, and ωB97M-V is off by a mean of 10 kJ/mol (6.3%), and most on Si2H6, whose saddle lies under its products. Its changes between like molecules are 83% off, and too few are clear for a verdict."], "members": [{"member": "BMe2(NiPr2)", "ωB97M-V": 203.6, "PBE0-D3(BJ)": 201.7, "r²SCAN-D4": 191.7, "ωB97M(2)": 205.9, "CCSD(T)": 207.5}, {"member": "AlMe2(NiPr2)", "note": "In enthalpy the saddle lies below the separate products, so parting those takes more than this barrier.", "ωB97M-V": 130.2, "PBE0-D3(BJ)": 122.7, "r²SCAN-D4": 110.9, "ωB97M(2)": 133.1, "CCSD(T)": 134.3}, {"member": "GaMe2(NiPr2)", "ωB97M-V": 136.3, "PBE0-D3(BJ)": 131.0, "r²SCAN-D4": 118.1, "ωB97M(2)": 137.7, "CCSD(T)": 137.8}, {"member": "InMe2(NiPr2)", "ωB97M-V": 120.1, "PBE0-D3(BJ)": 115.7, "r²SCAN-D4": 102.4, "ωB97M(2)": 121.1, "CCSD(T)": 121.1}], "agreement": {"margin": 4.0, "all methods": {"on_each_member's_sign": {"agree": 4, "disagree": 0}, "on_each_pair's_order": {"agree": 5, "disagree": 0, "too_close_to_tell": 1}}, "PBE0-D3(BJ) against ωB97M-V": {"on_each_member's_sign": {"agree": 4, "disagree": 0}, "on_each_pair's_order": {"agree": 6, "disagree": 0}, "mean_difference": -4.77, "mean_absolute_difference_as_percent_of_the_mean_size": 3.2, "mean_absolute_difference_in_changes_between_members_as_percent_of_their_mean_size": 6.9}, "r²SCAN-D4 against ωB97M-V": {"on_each_member's_sign": {"agree": 4, "disagree": 0}, "on_each_pair's_order": {"agree": 6, "disagree": 0}, "mean_difference": -16.8, "mean_absolute_difference_as_percent_of_the_mean_size": 11.4, "mean_absolute_difference_in_changes_between_members_as_percent_of_their_mean_size": 8.8}, "ωB97M(2) against ωB97M-V": {"on_each_member's_sign": {"agree": 4, "disagree": 0}, "on_each_pair's_order": {"agree": 6, "disagree": 0}, "mean_difference": 1.9, "mean_absolute_difference_as_percent_of_the_mean_size": 1.3, "mean_absolute_difference_in_changes_between_members_as_percent_of_their_mean_size": 2.6}, "CCSD(T) against ωB97M-V": {"on_each_member's_sign": {"agree": 4, "disagree": 0}, "on_each_pair's_order": {"agree": 5, "disagree": 0, "too_close_to_tell": 1}, "mean_difference": 2.63, "mean_absolute_difference_as_percent_of_the_mean_size": 1.8, "mean_absolute_difference_in_changes_between_members_as_percent_of_their_mean_size": 4.6}}}]}